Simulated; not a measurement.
{"formula": "Au3SbS3", "space_group": "R3c", "property": "Seebeck coefficient against doping and temperature", "of": {"carriers": "electrons"}, "method": {"name": "Boltzmann equation at a constant relaxation time, on HSE06's bands with spin–orbit coupling, as our own script fitted them to its levels and r²SCAN's", "program": "The DFT code and BoltzTraP2 26.3.1", "known_error": "In our only tests with gaps over 1 eV in r²SCAN, on three oxides and TiCoSb, whose gaps reach 2.2 eV, it fell short of all 14 measured coefficients, typically by a third."}, "notes": ["BoltzTraP2 interpolated the bands from 167 k-points that symmetry leaves distinct, and misses further points near the edges by about 2 meV.", "Each mass is that of one parabolic band with as many electrons and the same conductivity or Seebeck coefficient.", "The values without an axis are for grains of all orientations side by side.", "While one sign of carrier conducts, the coefficient depends on how the relaxation time changes with energy, and not on its length. The second set of values has scattering in proportion to the density of states, which in doped crystals missed measurements by more, nearly always falling short, and sometimes had the wrong sign.", "The highest power factor is sought among the dopings of 10¹⁷ to 10²¹ per cm³ that give the coefficient the carriers' own sign, and leave the Fermi level within 0.5 eV of the gap.", "Doping only moves the Fermi level in the static crystal's bands, which is crude at 10²¹ per cm³. Phonon drag and polarons are left out, and whether the crystal can be so doped or so heated isn't calculated.", "The remaining notes are on the crystal's structure and ground state.", "The gap in r²SCAN is typically 20 to 30% too narrow, by our tests."], "caution": "Some of these results are doubtful; see the notes after them.", "structure": {"cell": {"a": 10.952, "c": 9.267}, "sites": [["Au", "18b", 0.0628, 0.281, 0], ["Sb", "6a", 0, 0, 0.3147], ["S", "18b", 0.2102, 0.4445, 0.831]], "relaxed_in": "r²SCAN", "starting_structure": "a guess, made by putting other elements into another crystal's structure, and relaxing or resizing it with learned potentials"}, "values": {"net_doping_per_cm3": [1e+18, 1e+19, 1e+20, 1e+21], "seebeck_coefficient_microvolt_per_K": {"300 K": [-530, -334, -155, -38], "600 K": [-620, -423, -230, -73], "900 K": [-672, -474, -278, -105]}, "seebeck_coefficient_with_scattering_by_density_of_states_microvolt_per_K": {"300 K": [-464, -272, -114, 7], "600 K": [-563, -366, -177, -12], "900 K": [-612, -414, -219, -39]}, "seebeck_coefficient_by_axis_microvolt_per_K": {"a": {"300 K": [-526, -331, -152, -32], "600 K": [-615, -417, -224, -60], "900 K": [-661, -463, -267, -87]}, "c": {"300 K": [-537, -341, -160, -46], "600 K": [-630, -432, -240, -91], "900 K": [-688, -490, -295, -128]}}, "conductivity_over_relaxation_time_1e18_per_ohm_m_s": {"300 K": [0.054, 0.53, 5.2, 40], "600 K": [0.048, 0.48, 4.7, 35], "900 K": [0.041, 0.41, 4.0, 30]}, "conductivity_over_relaxation_time_by_axis_1e18_per_ohm_m_s": {"a": {"300 K": [0.052, 0.52, 4.9, 36], "600 K": [0.046, 0.46, 4.4, 31], "900 K": [0.037, 0.37, 3.6, 25]}, "c": {"300 K": [0.056, 0.56, 5.6, 47], "600 K": [0.054, 0.54, 5.3, 44], "900 K": [0.048, 0.48, 4.7, 40]}}, "undoped_seebeck_coefficient_microvolt_per_K": {"900 K": -605}, "undoped_seebeck_coefficient_with_scattering_by_density_of_states_microvolt_per_K": {"900 K": -341}, "undoped_seebeck_coefficient_by_axis_microvolt_per_K": {"a": {"900 K": -557}, "c": {"900 K": -687}}, "undoped_conductivity_over_relaxation_time_1e18_per_ohm_m_s": {"900 K": 5.6e-05}, "undoped_conductivity_over_relaxation_time_by_axis_1e18_per_ohm_m_s": {"a": {"900 K": 5.2e-05}, "c": {"900 K": 6.2e-05}}, "undoped_carriers_of_each_sign_per_cm3": {"900 K": 1000000000000000.0}, "fermi_level_above_the_conduction_band_bottom_eV": {"300 K": [-0.09, -0.03, 0.05, 0.24], "600 K": [-0.24, -0.12, 0.01, 0.22], "900 K": [-0.42, -0.24, -0.06, 0.19]}, "conductivity_mass_in_electron_masses": {"300 K": [0.53, 0.53, 0.55, 0.71], "600 K": [0.58, 0.58, 0.6, 0.8], "900 K": [0.69, 0.69, 0.71, 0.93]}, "seebeck_mass_in_electron_masses": {"300 K": [1.3, 1.3, 1.4, 1.3], "600 K": [1.3, 1.3, 1.3, 1.3], "900 K": [1.3, 1.3, 1.3, 1.3]}, "highest_power_factor_over_relaxation_time_1e10_W_per_m_K2_s": {"300 K": 12, "600 K": 29, "900 K": 41}, "doping_at_that_power_factor_per_cm3": {"300 K": 1e+20, "600 K": 3e+20, "900 K": 4e+20}, "seebeck_coefficient_at_that_power_factor_microvolt_per_K": {"300 K": -139, "600 K": -156, "900 K": -169}, "gap_of_these_bands_eV": 1.9}, "ground_state": {"method": "r²SCAN", "program": "dft", "energy_above_hull_meV_per_atom": 3, "magnetic_order": "none"}, "notes_on_the_results": {"notes": ["The bands are r²SCAN's, corrected by a fit to HSE06's own levels at 36 k-points. Near the edges the fit misses a point that is left out of it by about 5 meV, on average.", "The bands have a gap of 1.90 eV, against a gap of 1.45 eV in r²SCAN with spin–orbit coupling.", "Within 0.3 eV of their bottom, the conduction bands have minima at a point near k = (0.4, 0, 0.1) (6 valleys, in one spin–orbit branch), at a point near k = (0.43, 0.02, 0.12) (6 valleys, in one spin–orbit branch, 0.05 eV higher), at the zone-boundary point k = (0.5, 0.5, 0) (3 valleys, 0.21 eV higher) and at a point near k = (0.02, 0, 0.47) (2 valleys, 0.27 eV higher). Here k is in the reciprocal axes of the conventional cell. Valleys with a barrier of under 15 meV between them count as one. Where the coupling parts the spins, a valley that is named for a point may lie beside it.", "The undoped values hang on the gap, and the coefficient above all on the assumption that electrons and holes have the same relaxation time. At 900 K they hold only for a perfect crystal, since a real one's defects can outnumber so few carriers. At 900 K the coefficient can be tens of μV/K off, since the sums count no state over 18 kT from the Fermi level. At 300 and 600 K the gap is too wide for the sums to give them.", "The remaining notes are on the crystal's structure and ground state.", "Learned potentials relaxed some other structures of this formula and put them higher, and DFT didn't calculate them, so one may still be lower."]}, "run_times": {"this_property": ["r²SCAN+SOC single point with band energies, 5 runs (14 atoms, 54 k-points): from 18 s (bands at 6 k-points) to 87 s (bands at 86 k-points) on 16 vCPUs (AMD EPYC), summing to 3.7 min.", "Gaussian-process model of a hybrid's correction to the bands, 3 runs: 2 s each on 4 vCPUs (Intel Xeon), summing to 6 s.", "HSE06+SOC single point with band energies, 5 runs (14 atoms, 3×3×3 k-mesh, bands at 6 k-points, light settings): 2.0 to 3.1 min each on 32 vCPUs (AMD EPYC), summing to 13 min.", "BoltzTraP2, band interpolation and Boltzmann transport (14 atoms, 24 bands, 167 irreducible k-points): 7 s on 4 vCPUs (Intel Xeon).", "BoltzTraP2, band interpolation and search for valleys (14 atoms, 24 bands, 167 irreducible k-points): 2 s on 4 vCPUs (Intel Xeon).", "Together these used 7.8 vCPU-hours."]}}